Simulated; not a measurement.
{"formula": "Cs2MnPo2", "space_group": "Ibam", "property": "magnetic ground state among collinear orders", "method": {"name": "r²SCAN+rVV10", "program": "dft", "known_error": "On insulators without a U in our tests, it told rightly whether a magnet has a net moment or is an antiferromagnet in 124 of 135, missed measured ordered moments by 0.4 μB on average, and gave an order to 9 of 22 that really have none."}, "notes": ["The moments are spins alone, and a site's is that within a sphere whose radius is about 0.4 of its atom's shortest bond.", "The values with spin–orbit coupling rest on a further run, with no atom moved and the spins started along c. All the others leave it out.", "Nearly all the compounds of Po from which the hull is built are copies of like elements' compounds, so a missing competing phase is likelier than usual.", "Without spin–orbit coupling, the gap in r²SCAN+rVV10 of a compound of Pb, Bi or Po can be far wider than the real one, as it is in PbTe and Bi₂Te₃.", "With spin–orbit coupling a gap in r²SCAN+rVV10 is usually too narrow, so it needn't be nearer the real one than the gap without."], "caution": "Some of these results are doubtful; see the notes after them.", "structure": {"cell": {"a": 8.06, "b": 15.543, "c": 7.279}, "sites": [["Cs", "8j", 0.1717, 0.3557, 0], ["Mn", "4a", 0, 0, 0.25], ["Po", "8j", 0.1848, 0.1025, 0]], "relaxed_in": "r²SCAN+rVV10", "starting_structure": "a guess, made by putting other elements into another crystal's structure, with its cell estimated from like compounds, by learned potentials and a fit to DFT's volumes"}, "values": {"magnetic_order": "antiferromagnetic", "kind_of_order_is_decided_in_this_method": true, "net_moment_μB_per_formula_unit": 0.0, "site_moments_μB": {"Mn": [4.4, -4.4]}, "with_spin_orbit": {"sizes_of_spin_moments_μB": {"Mn": 4.38}}, "without_it_on_the_same_k_points": {"sizes_of_spin_moments_μB": {"Mn": 4.4}}, "list_of_orders": [{"order": "the ground state's order (spins opposed in all of the Mn–Mn pairs at 3.69 Å, none at 8.03 Å and all at 8.75 Å)", "energy_meV_per_magnetic_atom": -74}, {"order": "spins opposed in all of the Mn–Mn pairs at 3.69 Å, none at 8.03 Å and none at 8.75 Å", "energy_meV_per_magnetic_atom": -74}, {"order": "spins opposed in all of the Mn–Mn pairs at 3.69 Å, all at 8.03 Å and half at 8.75 Å", "energy_meV_per_magnetic_atom": -74}, {"order": "spins opposed in half of the Mn–Mn pairs at 3.69 Å, none at 8.03 Å and half at 8.75 Å", "energy_meV_per_magnetic_atom": -40}, {"order": "parallel spins", "energy_meV_per_magnetic_atom": 0}]}, "ground_state": {"method": "r²SCAN+rVV10", "program": "dft", "energy_above_hull_meV_per_atom": 0}, "notes_on_the_results": {"notes": ["By their coarse meshes of k-points, the list's energies can be several meV off.", "Spins are opposed in all of the Mn–Mn pairs at 3.64 Å. The spins form alternating (011) layers, 3.3 Å apart.", "This is the lowest state found from eight collinear starts. The list's distances and energies, per Mn, are from rougher runs with fewer k-points, on the structure relaxed from parallel spins. With the two compared states relaxed and with the full k-points, this state lies 78 meV per Mn below parallel spins. The list leaves out further states, from −40 up."]}}